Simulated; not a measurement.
{"formula": "SrNi2TeO6", "space_group": "R3", "property": "magnetic ordering temperature, exchange couplings and magnons", "method": {"name": "r²SCAN+U (U = 2.4 eV on Ni) fit to collinear orders' energies, with a classical Monte Carlo", "program": "The DFT code and UppASD 6.0.2", "known_error": "On oxides and fluorides with a U it was mostly too low, and came within a quarter of the measured ordering temperature for 7 of 9 in our first test but only 1 of 11 in a second, where it gave 0.1 to 2 times the measured one, and it was far too high for a ferromagnetic iodide."}, "notes": ["The couplings are from the energies of collinear orders, with the relaxed crystal held. 17 runs were made, in cells of up to 20 atoms. The k-meshes have 36 to 98 points.", "The magnons are from linear spin-wave theory without anisotropy.", "The Curie–Weiss temperature is much rougher than an ordering temperature, and can have the wrong sign where couplings compete.", "A coupling's neighbours are the number of such pairs that an atom of its first site has, on average.", "With the same couplings, quantum spins S would have mean-field and Curie–Weiss temperatures (S + 1)/S times as large as these classical ones.", "With a U the couplings and magnons may still be too strong. Classical spins order too low, which can hide that in the temperature.", "An element's sites are numbered as they come in the structure.", "The values leave out spin–orbit coupling.", "The remaining notes are on the crystal's structure and ground state.", "In our tests on oxides of divalent Mn or Ni, the gap in r²SCAN with a U was mostly too narrow, by up to 1.8 eV.", "r²SCAN+U can choose the wrong magnetic order, or give one to a crystal that really has none."], "caution": "Some of these results are doubtful; see the notes after them.", "values": {"neel_temperature_K": 25, "mean_field_temperature_K": 34, "curie_weiss_temperature_K": -20, "model_keeps_the_order": true, "magnon_bandwidth_meV": 14, "fastest_magnon_speed_km_per_s": 3.6, "slowest_magnon_speed_km_per_s": 2.2, "mean_spins_with_what_they_induce_μB": {"Ni1": 2.0, "Ni2": 2.0}, "chief_couplings": [{"pair": "Ni1–Ni2", "distance_Å": 2.87, "neighbours": 1, "spins": "parallel", "J_meV": 2.64}, {"pair": "Ni1–Ni2", "distance_Å": 3.61, "neighbours": 3, "spins": "opposed", "J_meV": -0.54}, {"pair": "Ni1–Ni2", "distance_Å": 6.08, "neighbours": 3, "spins": "parallel", "J_meV": 0.2}, {"pair": "Ni1–Ni2", "distance_Å": 6.46, "neighbours": 3, "spins": "opposed", "J_meV": -0.62}, {"pair": "Ni1–Ni1", "distance_Å": 5.36, "neighbours": 6, "spins": "parallel", "J_meV": -0.26}, {"pair": "Ni1–Ni1", "distance_Å": 5.65, "neighbours": 6, "spins": "opposed", "J_meV": -1.05}, {"pair": "Ni2–Ni2", "distance_Å": 5.36, "neighbours": 6, "spins": "parallel", "J_meV": -0.35}]}, "structure": {"cell": {"a": 5.36, "c": 14.193}, "sites": [["Sr", "3a", 0, 0, 0], ["Ni", "3a", 0, 0, 0.2545], ["Ni", "3a", 0, 0, 0.4566], ["Te", "3a", 0, 0, 0.7701], ["O", "9b", 0.0042, 0.5627, 0.0283], ["O", "9b", 0.0188, 0.3865, 0.5157]], "relaxed_in": "r²SCAN+U (U = 2.4 eV on Ni)", "starting_structure": "a calculated one from the Open Quantum Materials Database"}, "ground_state": {"method": "r²SCAN+U", "program": "dft", "energy_above_hull_meV_per_atom": 81, "magnetic_order": "antiferromagnetic"}, "notes_on_the_results": {"notes": ["They are fitted to E = −Σ J e·e over pairs of unit vectors, so a positive J favours parallel spins. There are 8 couplings, out to 6.5 Å, which take in those of longer bonds. Of the couplings, 1 is too small to tell from none, and taken as none. The fit has no separate term for one bond within that reach, at 6.08 Å, so its coupling is either missing or taken in by others. The fit misses the energies by 0.09 meV per spin, where those energies span 6.7 meV per spin. So large a misfit could hide weak couplings that matter, so the results are rough.", "All of one atom's couplings add up to: Ni1 +11.5, Ni2 +4.66 meV. In such a sum each counts as positive where it favours this order. In the model, parallel spins lie 6.6 meV per spin above this order, with the structure held.", "In the model this order is stable against every small turn, so no spiral, canting or other order lies lower.", "The remaining notes are on the crystal's structure and ground state.", "The crystal lies 81 meV per atom above another structure of this formula, one from our own calculations in space group C2/m."]}, "run_times": {"this_property": ["r²SCAN+U single point, 7 runs (spin-polarised): from 20 s (10 atoms, 98 k-points) to 40 s (20 atoms, 49 k-points) on 4 vCPUs (Intel Xeon), summing to 3.6 min.", "r²SCAN+U single point, 10 runs (20 atoms, spin-polarised): from 12 s (36 k-points) to 69 s (48 k-points) on 16 vCPUs (Intel Xeon), summing to 4.5 min.", "UppASD, classical Heisenberg Monte Carlo temperature scan with the model's ground state and spin waves (4 spins and 38 couplings per cell, supercells of some thousands of spins): 19 s on 16 vCPUs (AMD EPYC).", "Together these used 92 vCPU-minutes."]}}